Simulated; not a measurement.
{"formula": "BiMgVO5", "space_group": "P2_1/c", "property": "band gap under pressure", "method": {"name": "r²SCAN, from cells of slightly less and more volume with the shape and atoms relaxed, at 0 K", "program": "dft", "known_error": "In our tests of r²SCAN on nine mostly stiff crystals without moments, the gap's dE/d ln V was on average 1.0 eV from the measured one and its dE/dP 7 meV per GPa, though a soft crystal's error per GPa can be many times that."}, "notes": ["The slopes leave out spin–orbit coupling, which can change them.", "The remaining notes are on the crystal's structure and ground state.", "With spin–orbit coupling a gap in r²SCAN is usually too narrow, so it needn't be nearer the real one than the gap without."], "caution": "Some of these results are doubtful; see the notes after them.", "values": {"gap_slope_with_pressure_meV_per_GPa": 1.2, "gap_slope_with_log_volume_eV": -0.09, "least_direct_gap_slope_with_log_volume_eV": 0.13, "hydrostatic_bulk_modulus_GPa": 77.6}, "structure": {"cell": {"a": 5.31, "b": 11.605, "c": 7.847, "beta": 113.03}, "sites": [["Bi", "4e", 0.0656, 0.0947, 0.1796], ["Mg", "4e", 0.4491, 0.079, 0.8236], ["V", "4e", 0.1897, 0.6492, 0.9732], ["O", "4e", 0.1493, 0.1729, 0.6311], ["O", "4e", 0.2373, 0.0261, 0.9837], ["O", "4e", 0.2569, 0.5731, 0.1741], ["O", "4e", 0.2958, 0.5699, 0.8261], ["O", "4e", 0.3261, 0.7145, 0.5155]], "relaxed_in": "r²SCAN", "starting_structure": "a calculated one from the Materials Project"}, "ground_state": {"method": "r²SCAN", "program": "dft", "energy_above_hull_meV_per_atom": 0, "band_gap_eV": 3.47, "band_gap_with_spin_orbit_eV": 3.36, "magnetic_order": "none"}, "notes_on_the_results": {"notes": ["With 2% less and more volume (steps of 0.02 in ln V), and the shape and atoms relaxed, the pressure changes by +1.62 and −1.48 GPa, which is a bulk modulus of 77.6 GPa. Each 1% of volume changes a by 0.40%, b by 0.26% and c by 0.31%, and the angles too.", "The r²SCAN gap changes by +2 meV when squeezed and by −2 meV when stretched, so dE/d ln V is −0.09 eV and dE/dP is 1.2 meV per GPa.", "The least direct gap changes by −3 meV when squeezed and by +2 meV when stretched, so its dE/d ln V is 0.13 eV and its dE/dP is −1.7 meV per GPa.", "A slope of under 1 eV in the volume is within the method's error, so even its sign is unsure.", "The remaining notes are on the crystal's structure and ground state.", "Learned potentials relaxed some other structures of this formula and put them higher, and DFT didn't calculate them, so one may still be lower.", "The ground state's band edges weren't searched for again with spin–orbit coupling, so its gap with that may be too wide.", "Without spin–orbit coupling, a wide gap in r²SCAN of an oxide of Bi is typically within about 10% of the measured edge of absorption."]}, "run_times": {"this_property": ["r²SCAN relaxation in a fixed cell, 7 runs (32 atoms, 108 k-points): from 38 s (4 steps) to 71 s (6 steps) on 16 vCPUs (AMD EPYC), summing to 6.5 min.", "r²SCAN single point with band energies, 3 runs (32 atoms, 24 k-points): from 12 s (bands at 40 k-points) to 15 s (bands at 34 k-points) on 16 vCPUs (AMD EPYC), summing to 40 s.", "Together these used 1.9 vCPU-hours."]}}